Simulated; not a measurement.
{"formula": "CaCoO(AsO4)", "space_group": "P2_12_12_1", "property": "Bader charges", "method": {"name": "r²SCAN+U (U = 2.3 eV on Co), with Bader's analysis of the density", "program": "our DFT code", "known_error": "In our tests on over 100 crystals, our DFT code's and VASP's mean charges of an element differed by 0.01 e in the median, and by about 0.3 e at most, in perchlorates, where our DFT code's match a calculation with all the electrons."}, "notes": ["Sites are numbered by element in the order of the structure's list, and are given only where an element's atoms differ by 0.05 e or more.", "A Bader charge is not an oxidation state: in a salt it's usually smaller, and in an alloy it also counts how the atoms share the space.", "Our own script averages the atoms' charges, and gives any maximum of the density on a bond between two like atoms of a non-metal or metalloid to those atoms.", "The remaining notes are on the crystal's structure and ground state.", "In our tests on oxides, the gap in r²SCAN with a U missed measured ones by 0.5 eV on average, and was about as often too wide as too narrow.", "r²SCAN+U can choose the wrong magnetic order, or give one to a crystal that really has none."], "structure": {"cell": {"a": 5.807, "b": 7.59, "c": 8.901}, "sites": [["Ca", "4a", 0.0246, 0.1479, 0.1643], ["Co", "4a", 0.2453, 0.2609, 0.5053], ["As", "4a", 0.0181, 0.6093, 0.6905], ["O", "4a", 0.0065, 0.137, 0.427], ["O", "4a", 0.0105, 0.9324, 0.9267], ["O", "4a", 0.0897, 0.7751, 0.5748], ["O", "4a", 0.2376, 0.1357, 0.7202], ["O", "4a", 0.2526, 0.4126, 0.307]], "relaxed_in": "r²SCAN+U (U = 2.3 eV on Co)", "starting_structure": "a calculated one from the Alexandria database"}, "values": {"mean_charges_e": {"Ca": 1.66, "Co": 1.73, "As": 2.8, "O": -1.24}, "charges_of_unlike_sites_e": {"O1": -1.1, "O2": -1.28, "O3": -1.28, "O4": -1.26, "O5": -1.27}, "mean_basin_volumes_Å3": {"Ca": 12.1, "Co": 7.8, "As": 7.5, "O": 14.1}}, "ground_state": {"method": "r²SCAN+U", "program": "our DFT code", "energy_above_hull_meV_per_atom": 47, "magnetic_order": "antiferromagnetic", "kind_of_order_is_decided_in_this_method": false}, "notes_on_the_results": {"notes": ["The remaining notes are on the crystal's structure and ground state.", "In r²SCAN+U, a start with all its Co switched from high to low spin relaxes to about 374 meV per switched Co above the ground state.", "In r²SCAN+U, a second search of the magnetic orders, which began from 1.8 μB on at least one Co, ends 6.6 meV per atom above the ground state. The balance between spin states depends strongly on the U, so the real crystal may be in another.", "A state with lower spins lies too close for these few starts to rule it out, so the kind of order isn't decided.", "Its competing phases had fewer starts in their searches, so one with Co may have a lower state too, which would raise the energy above the hull."]}, "run_times": {"this_property": ["Our DFT code, r²SCAN+U single point with Bader charges (32 atoms, 120 k-points, spin-polarised): 4.7 min on 16 vCPUs (Intel Xeon)."]}}